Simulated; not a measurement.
{"formula": "K2Pu2VS6", "space_group": "C2/m", "property": "Bader charges", "method": {"name": "r²SCAN+rVV10, with Bader's analysis of the density", "program": "our DFT code", "known_error": "In our tests on over 100 crystals, our DFT code's and VASP's mean charges of an element differed by 0.01 e in the median, and by about 0.3 e at most, in perchlorates, where our DFT code's match a calculation with all the electrons."}, "notes": ["A Bader charge is not an oxidation state: in a salt it's usually smaller, and in an alloy it also counts how the atoms share the space.", "Our own script averages the atoms' charges, and gives any maximum of the density on a bond between two like atoms of a non-metal or metalloid to those atoms.", "Electrons between the atoms, as in an electride, count as an atom's unless the density has a maximum there.", "The values leave out spin–orbit coupling.", "The remaining notes are on the crystal's structure and ground state.", "A partly filled 5f shell has several states in r²SCAN, and a calculation can end in one that is up to 0.1 eV per atom above the lowest, with another gap and another ranking of the magnetic orders.", "r²SCAN puts the filled 5f levels of plutonium too high and the empty ones too low, which can close a gap, and then makes its magnetic order unreliable.", "The ground state's two gaps alone don't show whether spin–orbit coupling has inverted the bands.", "Without a U, r²SCAN+rVV10 can turn an insulating sulfide or selenide with moments into a metal, as r²SCAN did GaV₄S₈ in our tests, though most such metals had no gap in HSE06 either.", "r²SCAN+rVV10 can give a metal moments that are too large, or that the real one lacks, and can choose the wrong order."], "caution": "The crystal's structure or ground state is in some doubt; see the notes after the results.", "structure": {"cell": {"a": 6.81, "b": 11.36, "c": 7.713, "beta": 106.54}, "sites": [["K", "4g", 0, 0.1716, 0], ["Pu", "4h", 0, 0.3336, 0.5], ["V", "2c", 0, 0, 0.5], ["S", "4i", 0.2395, 0, 0.306], ["S", "8j", 0.2232, 0.1569, 0.693]], "relaxed_in": "r²SCAN+rVV10", "starting_structure": "a calculated one from the Alexandria database"}, "values": {"mean_charges_e": {"K": 0.82, "Pu": 1.9, "V": 1.49, "S": -1.16}, "mean_basin_volumes_Å3": {"K": 21.6, "Pu": 19.1, "V": 10.7, "S": 31.1}}, "ground_state": {"method": "r²SCAN+rVV10", "program": "our DFT code", "energy_above_hull_meV_per_atom": 58, "magnetic_order": "ferromagnetic", "kind_of_order_is_decided_in_this_method": false}, "notes_on_the_results": {"notes": ["The basins leave out 3% of the cell, where the density is under 0.001 electrons per bohr³.", "The remaining notes are on the crystal's structure and ground state.", "The ground state's moments on plutonium are the spins alone, without the orbital moments that spin–orbit coupling brings. The real moments on plutonium, and their order, may be quite different, or they may vanish.", "The magnetic order is undecided, since the lowest states are too close to rank with confidence."]}, "run_times": {"this_property": ["Our DFT code, r²SCAN+rVV10 single point with Bader charges (11 atoms, 360 k-points, spin-polarised): 2.0 min on 16 vCPUs (Intel Xeon)."]}}